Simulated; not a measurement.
{"formula": "NiIr5", "space_group": "Cm", "property": "Bader charges", "method": {"name": "r²SCAN, with Bader's analysis of the density", "program": "our DFT code", "known_error": "In our tests on over 100 crystals, our DFT code's and VASP's mean charges of an element differed by 0.01 e in the median, and by about 0.3 e at most, in perchlorates, where our DFT code's match a calculation with all the electrons."}, "notes": ["A Bader charge is not an oxidation state: in a salt it's usually smaller, and in an alloy it also counts how the atoms share the space.", "Our own script averages the atoms' charges, and gives any maximum of the density on a bond between two like atoms of a non-metal or metalloid to those atoms.", "Electrons between the atoms, as in an electride, count as an atom's unless the density has a maximum there.", "The values leave out spin–orbit coupling.", "The remaining notes are on the crystal's structure and ground state.", "r²SCAN can give a metal moments that are too large, or that the real one lacks, and can choose the wrong order."], "values": {"mean_charges_e": {"Ni": 0.37, "Ir": -0.07}, "mean_basin_volumes_Å3": {"Ni": 9.8, "Ir": 14.6}}, "structure": {"cell": {"a": 9.843, "b": 2.717, "c": 6.384, "beta": 104.71}, "sites": [["Ni", "2a", 0, 0, 0], ["Ir", "2a", 0.0562, 0, 0.6151], ["Ir", "2a", 0.3341, 0, 0.6731], ["Ir", "2a", 0.3872, 0, 0.275], ["Ir", "2a", 0.6642, 0, 0.3301], ["Ir", "2a", 0.7209, 0, 0.9467]], "relaxed_in": "r²SCAN", "starting_structure": "a calculated one from the Alexandria database"}, "ground_state": {"method": "r²SCAN", "program": "our DFT code", "energy_above_hull_meV_per_atom": 78, "magnetic_order": "antiferromagnetic"}, "notes_on_the_results": {"notes": ["The remaining notes are on the crystal's structure and ground state.", "Another structure of this formula, one from Alexandria in space group Pmmn, lies 40 meV per atom below the crystal."]}, "run_times": {"this_property": ["Our DFT code, r²SCAN single point with Bader charges (12 atoms, 576 k-points, spin-polarised): 93 s on 16 vCPUs (AMD EPYC)."]}}